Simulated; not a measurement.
{"material": "amorphous Si₇₀Al₂₂Zr₈ oxynitride with 44% N", "family": "silicate glasses and oxynitrides", "design": {"base": "Si", "second": "Zr", "second_percent": 8, "third": "Al", "third_percent": 22, "fourth": null, "fourth_percent": 0, "nitrogen": 44}, "nominal_atomic_percent": {"Al": 8.63, "N": 26.74, "O": 34.03, "Si": 27.46, "Zr": 3.14}, "method": "One cell of this glass, which learned potentials quenched from the melt and DFT then relaxed. One cell's values scatter about the glass's. Springs kept the hot anions from pairing. So fast a quench leaves more disorder than a real glass has, and the composition may really crystallise or unmix. VASP then calculated the cells in r²SCAN+rVV10 at one k-point, without spin. A learned potential proposes how the ions follow a strain or a field, and directions in which it slides are pinned. That can leave one cell's modulus a fifth too high. The moduli are Voigt's averages, an upper bound. Neighbours are counted within 1.32 times the cation's usual distance to its three nearest anions, and their means are over the cations. The mean bond length averages each kind of bond's median. The formation energy is from the elements' crystals and molecules, with no correction. The electrons' responses are plain r²SCAN's. The spectrum is of independent electrons on a finer mesh, with the empty bands raised by HSE06's shift. Tauc's line is fitted where α is 30,000 to 200,000 per cm, and no gap is given where it ends well below the cells' lowest transitions. The index is at 633 nm, from ε∞ in a finite field, with that spectrum's dispersion.", "check_against_measurements": {"summary": "Against measurements on dense films and bulk glasses of oxides and oxynitrides, this method's mean error, and its root-mean-square error in a change, were: density 1% low and 5% (45 cases); Young's modulus 18% low and 21% (29 cases); index 1% high and 3% (34 cases); dielectric constant κ 3% low and 37% (76 cases); Tauc gap 13% low and 23% (31 cases, and 1 with no value). Over amorphous materials of all sorts, they were 1% high and 2% for 50 bond lengths, and 1% high and 13% for 53 coordination numbers. No formation energy or thermal conductivity was compared.", "properties": {"density": {"bar": "met", "least_change_taken_as_resolved": "12%"}, "Young's modulus": {"bar": "missed, with an error in a change of 21% (23% among films), against a bar of 11% and 64% for predicting no change", "least_change_taken_as_resolved": "26%"}, "refractive index": {"bar": "missed, with an error in a change of 4.1% among films, against a bar of 3.5% and 19% for predicting no change", "least_change_taken_as_resolved": "7%"}, "dielectric constant κ": {"bar": "missed, with an error in a change of 37% (45% among films), against a bar of 15% and 90% for predicting no change", "least_change_taken_as_resolved": "45%"}, "Tauc gap": {"bar": "missed, with an error in a change of 23%, against a bar of 9% and 39% for predicting no change", "least_change_taken_as_resolved": "26%"}, "mean bond length": {"bar": "missed, with an error in a change of 2.7% among films, against a bar of 2% and 22% for predicting no change", "least_change_taken_as_resolved": "4%"}, "mean coordination number": {"bar": "missed, with an error in a change of 13% (15% among films), against a bar of 10% and 69% for predicting no change", "least_change_taken_as_resolved": "17%"}}}, "atoms_in_the_cell": {"Al": 8, "N": 26, "O": 33, "Si": 27, "Zr": 3}, "density_g_per_cm3": 3.08, "youngs_modulus_gpa": 153.939, "mean_coordination": 4.158, "mean_bond_length_angstrom": 1.769, "formation_energy_ev_per_atom": -2.158, "bulk_modulus_gpa": 105.029, "shear_modulus_gpa": 61.295, "failures": [], "structure_from_the_learned_potential": {"cubic_cell_side_angstrom": 10.507, "positions_angstrom": {"Al": [[8.231, 0.094, 6.004], [8.655, 4.116, 3.594], [5.155, 8.944, 0.179], [0.048, 9.993, 10.404], [9.976, 1.915, 1.164], [4.584, 3.667, 5.489], [2.039, 2.446, 9.456], [7.883, 7.202, 0.791]], "N": [[4.011, 8.213, 2.557], [1.402, 5.943, 7.298], [1.088, 8.68, 6.35], [3.049, 0.238, 2.304], [3.726, 7.269, 0.184], [8.129, 5.445, 4.75], [7.985, 9.214, 7.214], [10.153, 7.461, 3.989], [9.82, 10.239, 4.969], [5.539, 7.88, 6.552], [2.75, 3.731, 5.965], [5.491, 3.029, 0.902], [4.192, 1.781, 5.448], [1.723, 9.299, 0.124], [9.202, 2.522, 4.57], [5.569, 5.054, 6.211], [9.155, 1.42, 7.153], [4.556, 10.333, 7.309], [4.101, 10.375, 10.054], [0.325, 1.264, 2.638], [7.201, 4.002, 2.452], [2.038, 0.924, 8.262], [4.417, 5.406, 1.702], [8.058, 1.546, 1.071], [2.07, 1.696, 0.604], [6.481, 9.432, 1.398]], "O": [[7.717, 7.367, 2.636], [10.15, 1.239, 10.015], [8.296, 7.918, 9.75], [4.868, 4.773, 9.482], [3.905, 2.343, 9.023], [1.832, 6.48, 2.366], [3.068, 8.077, 8.18], [7.731, 10.453, 9.589], [2.439, 2.644, 3.459], [1.34, 5.547, 4.732], [10.078, 9.528, 8.746], [6.308, 6.628, 0.34], [3.31, 6.951, 5.811], [9.252, 9.673, 1.05], [9.105, 6.009, 0.852], [7.738, 6.452, 7.116], [6.359, 2.41, 8.92], [5.626, 8.446, 9.084], [9.942, 4.978, 9.094], [6.592, 0.298, 5.371], [7.626, 8.083, 4.938], [1.832, 4.125, 9.261], [7.961, 3.748, 6.823], [8.003, 3.763, 10.283], [4.427, 9.742, 4.501], [1.717, 9.126, 3.892], [10.273, 3.587, 0.863], [10.062, 4.987, 3.007], [4.866, 3.809, 3.791], [1.23, 1.366, 5.316], [1.254, 6.786, 9.718], [5.401, 6.762, 4.152], [0.107, 3.786, 6.507]], "Si": [[2.115, 7.409, 6.824], [0.363, 8.825, 4.763], [8.461, 9.135, 8.796], [7.304, 5.141, 6.211], [7.784, 10.362, 0.839], [3.732, 0.681, 8.569], [3.38, 6.76, 1.931], [2.611, 2.31, 5.069], [5.42, 4.145, 2.365], [2.791, 0.1, 0.601], [7.244, 7.887, 6.567], [4.906, 5.93, 0.13], [1.98, 1.604, 2.316], [5.167, 3.171, 9.737], [7.192, 2.998, 1.124], [10.324, 1.251, 4.241], [2.376, 7.925, 9.868], [4.983, 0.352, 5.673], [0.612, 6.091, 3.42], [4.897, 6.553, 5.67], [4.758, 8.706, 7.795], [9.266, 2.916, 6.236], [3.193, 9.456, 3.356], [1.411, 4.708, 6.096], [8.503, 6.943, 4.043], [9.393, 4.677, 0.094], [0.983, 5.416, 8.851]], "Zr": [[0.563, 0.098, 7.164], [8.278, 1.94, 9.067], [5.987, 8.479, 3.324]]}}, "structure_relaxed_by_dft": {"cubic_cell_side_angstrom": 10.489, "positions_angstrom": {"Al": [[8.217, 0.084, 5.98], [8.638, 4.106, 3.59], [5.153, 8.906, 0.177], [0.069, 9.979, 10.39], [9.956, 1.911, 1.154], [4.57, 3.662, 5.495], [2.022, 2.445, 9.431], [7.861, 7.201, 0.803]], "N": [[4.018, 8.21, 2.544], [1.387, 5.942, 7.283], [1.084, 8.673, 6.328], [3.059, 0.258, 2.311], [3.725, 7.255, 0.175], [8.12, 5.428, 4.759], [7.979, 9.205, 7.208], [10.136, 7.443, 3.972], [9.791, 10.217, 4.941], [5.529, 7.869, 6.527], [2.742, 3.724, 5.97], [5.47, 3.021, 0.901], [4.187, 1.781, 5.441], [1.74, 9.293, 0.128], [9.176, 2.514, 4.559], [5.556, 5.046, 6.216], [9.144, 1.411, 7.132], [4.555, 10.315, 7.293], [4.115, 10.359, 10.037], [0.326, 1.269, 2.626], [7.184, 3.989, 2.454], [2.039, 0.916, 8.251], [4.402, 5.39, 1.697], [8.04, 1.542, 1.068], [2.083, 1.706, 0.601], [6.486, 9.388, 1.39]], "O": [[7.703, 7.348, 2.64], [10.143, 1.245, 9.982], [8.29, 7.905, 9.747], [4.866, 4.761, 9.456], [3.888, 2.341, 9.0], [1.83, 6.477, 2.352], [3.059, 8.062, 8.162], [7.725, 10.435, 9.576], [2.421, 2.659, 3.461], [1.346, 5.535, 4.716], [10.078, 9.506, 8.737], [6.295, 6.619, 0.35], [3.299, 6.936, 5.79], [9.258, 9.674, 1.06], [9.083, 6.006, 0.859], [7.72, 6.439, 7.125], [6.343, 2.383, 8.909], [5.629, 8.415, 9.065], [9.903, 4.975, 9.068], [6.576, 0.266, 5.332], [7.627, 8.068, 4.942], [1.815, 4.125, 9.243], [7.943, 3.732, 6.826], [7.965, 3.76, 10.261], [4.391, 9.718, 4.512], [1.708, 9.117, 3.869], [10.235, 3.58, 0.843], [10.048, 4.965, 2.999], [4.859, 3.804, 3.798], [1.221, 1.363, 5.307], [1.237, 6.785, 9.708], [5.404, 6.742, 4.133], [0.1, 3.782, 6.498]], "Si": [[2.106, 7.402, 6.803], [0.358, 8.812, 4.742], [8.461, 9.115, 8.786], [7.288, 5.13, 6.216], [7.778, 10.338, 0.841], [3.731, 0.675, 8.555], [3.383, 6.756, 1.93], [2.605, 2.31, 5.067], [5.408, 4.134, 2.367], [2.81, 0.112, 0.607], [7.234, 7.876, 6.569], [4.898, 5.914, 0.125], [1.982, 1.617, 2.31], [5.146, 3.157, 9.718], [7.169, 2.988, 1.126], [10.301, 1.247, 4.224], [2.371, 7.913, 9.856], [4.967, 0.347, 5.658], [0.614, 6.078, 3.404], [4.886, 6.537, 5.651], [4.76, 8.687, 7.78], [9.247, 2.909, 6.218], [3.189, 9.44, 3.341], [1.406, 4.705, 6.087], [8.492, 6.92, 4.043], [9.354, 4.679, 0.087], [0.966, 5.42, 8.836]], "Zr": [[0.568, 0.101, 7.158], [8.261, 1.942, 9.044], [5.995, 8.476, 3.344]]}}, "run_times": ["melt and quench on the learned potential PET-MAD-S 1.6, 6 runs (97 to 102 atoms): 6,379 to 10,270 s each on 4 vCPUs (AMD EPYC).", "r²SCAN+rVV10 relaxation in VASP, 6 runs (97 to 102 atoms): 169 to 413 s each on 16 vCPUs (AMD EPYC, Intel Xeon).", "r²SCAN response to a field in VASP, 4 runs (97 to 102 atoms): 511 to 1,493 s each on 16 vCPUs (AMD EPYC, Intel Xeon).", "r²SCAN+rVV10 force constants in VASP, 4 runs (97 to 102 atoms): 374 to 565 s each on 16 vCPUs (AMD EPYC, Intel Xeon).", "r²SCAN+rVV10 elastic constants in VASP, 6 runs (97 to 102 atoms): 495 to 882 s each on 16 vCPUs (AMD EPYC, Intel Xeon).", "HSE06 levels in VASP, 4 runs (97 to 102 atoms): 84 to 143 s each on 16 vCPUs (AMD EPYC, Intel Xeon).", "r²SCAN optical spectrum in VASP, 4 runs (97 to 102 atoms): 394 to 626 s each on 16 vCPUs (AMD EPYC, Intel Xeon)."]}